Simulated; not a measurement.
{"formula": "MnCr2TiSe6", "space_group": "R3", "property": "relaxed structure and formation energy", "method": {"name": "r²SCAN", "program": "dft", "known_error": "On compounds other than oxides and halides in our tests, it missed measured formation enthalpies by 0.06 eV per atom and volumes by 1.6% on average. Its competing phases and elements may have used any of our builds. Put on one zero, their energies agreed within 0.13 meV per atom in nine of ten, but about one magnetic run in fifty ended in another state."}, "notes": ["A learned potential took the relaxation's first steps, and DFT finished it. No distortion of lower symmetry was looked for, except any that an order of spins or orbitals brings, so the crystal may be unstable against one.", "The hull is built from a list of measured and predicted phases of these elements, in the same method. Most of those were relaxed by a learned potential and then loosely by DFT, which in a few left the potential's cell as it was.", "In our tests the cohesive energies of 22 transition metals missed by 0.4 eV per atom on average, and a compound carries its elements' errors in proportion.", "A label such as Cr1 counts that element's sites, in the structure's order.", "Our list of phases has no other structure of this formula, so none was compared.", "r²SCAN can choose the wrong magnetic order, or give one to a crystal that really has none."], "caution": "Some of these results are doubtful; see the notes after them.", "structure": {"cell": {"a": 6.433, "c": 17.48}, "sites": [["Mn", "3a", 0, 0, 0], ["Cr", "3a", 0, 0, 0.1882], ["Cr", "3a", 0, 0, 0.6885], ["Ti", "3a", 0, 0, 0.5018], ["Se", "9b", 0.0159, 0.3483, 0.7639], ["Se", "9b", 0.0269, 0.6753, 0.2626]], "relaxed_in": "r²SCAN", "before_relaxation": {"source": "a calculated one from the Alexandria database", "space_group": "R3", "cell": {"a": 6.433, "c": 17.438}, "sites": [["Mn", "3a", 0, 0, 0], ["Cr", "3a", 0, 0, 0.1848], ["Cr", "3a", 0, 0, 0.6845], ["Ti", "3a", 0, 0, 0.5019], ["Se", "9b", 0.0159, 0.3481, 0.7601], ["Se", "9b", 0.0199, 0.6715, 0.26]]}}, "values": {"formation_energy_eV_per_atom": -0.925, "energy_above_hull_meV_per_atom": 94, "cohesive_energy_eV_per_atom": 3.93, "band_gap_eV": 0.16, "gap_is_direct": false, "least_direct_gap_eV": 0.25, "density_g_per_cm3": 5.41, "volume_Å3_per_atom": 20.88, "magnetic_order": "ferromagnetic", "kind_of_order_is_decided_in_this_method": true, "net_moment_μB_per_formula_unit": 11.0, "dimensions_of_bonding": 3, "is_polar": true, "nearest_neighbours_Å": {"Ti–Se": 2.53, "Cr–Se": 2.54, "Mn–Se": 2.58}, "neighbours": {"Mn": "6 Se (3 at 2.58 and 3 at 2.66 Å) [MnSe₆ octahedron, angles 84 to 99°]", "Cr1": "6 Se (3 at 2.54 and 3 at 2.59 Å) [CrSe₆ octahedron, angles 86 to 96°]", "Cr2": "6 Se (3 at 2.56 and 3 at 2.57 Å) [CrSe₆ octahedron, angles 85 to 96°]", "Ti": "6 Se (3 at 2.53 and 3 at 2.59 Å) [TiSe₆ octahedron, angles 84 to 98°]", "Se1": "1 Ti at 2.53 Å, 2 Cr at 2.56 and 2.59 Å and 1 Mn at 2.66 Å", "Se2": "2 Cr at 2.54 and 2.57 Å, 1 Mn at 2.58 Å and 1 Ti at 2.59 Å"}, "shortest_distances_of_other_pairs_Å": {"Cr–Ti": 3.26, "Mn–Cr": 3.29}, "lowest_mixture_of_other_formulas": [{"formula": "MnCr2Se4", "space_group": "Fd-3m", "share_of_atoms": 0.7, "formation_energy_eV_per_atom": -0.9, "structure_is_by_analogy": true}, {"formula": "TiSe2", "space_group": "P-3m1", "share_of_atoms": 0.3, "formation_energy_eV_per_atom": -1.297, "structure_is_from": "the Materials Project"}], "energy_above_that_mixture_meV_per_atom": 94}, "notes_on_the_results": {"notes": ["Through its 6 Se, Mn shares a face with 1 Cr, edges with 3 Cr, and corners with 3 Cr and 6 Ti. Through its 6 Se, Cr1 shares a face with 1 Mn, edges with 3 Ti, and corners with 3 Mn and 6 Cr (Cr–Se–Cr 133 to 135°). Through its 6 Se, Cr2 shares a face with 1 Ti, edges with 3 Mn, and corners with 6 Cr (Cr–Se–Cr 133 to 135°) and 3 Ti. Through its 6 Se, Ti shares a face with 1 Cr, edges with 3 Cr, and corners with 6 Mn and 3 Cr.", "The formation energy is relative to antiferromagnetic δ-Mn (lower in r²SCAN than its usual form), antiferromagnetic bcc Cr, ω-Ti (lower in r²SCAN than its usual form) and trigonal Se.", "The band gap is indirect, from a point near k = (0.01, 0, 1.41) to the zone-boundary point k = (0, 0.5, 1). Both edges of the gap belong to the majority spin. The least direct gap within one spin lies at a point near k = (0.18, −0.17, 1.12). Here k is in the reciprocal axes of the conventional cell.", "Calculated moments can open a gap as narrow as this crystal's in one that is really a metal, as r²SCAN's do in TaSe₂, though a real gap may also be wider."]}, "run_times": {"relaxation_and_ground_state": ["The learned potential PET-OMat, first guess at the structure, which DFT may not use (10 atoms): 9 s on 4 vCPUs (AMD EPYC).", "r²SCAN single point, 14 runs (spin-polarised): from 15 s (10 atoms, 4×4×4 k-mesh, light settings) to 28 s (20 atoms, 32 k-points, light settings) on 4 vCPUs (AMD EPYC), summing to 4.9 min.", "r²SCAN single point, 19 runs (spin-polarised): from 12 s (20 atoms, 32 k-points, light settings) to 40 s (20 atoms, 108 k-points) on 16 vCPUs (AMD EPYC), summing to 4.7 min.", "r²SCAN relaxation, 3 runs (spin-polarised, 6 steps): from 16 s (10 atoms, 98 k-points) to 86 s (20 atoms, 60 k-points) on 16 vCPUs (AMD EPYC), summing to 2.1 min.", "r²SCAN single point, 3 runs (10 atoms, 4×4×4 k-mesh, spin-polarised, light settings): 34 to 42 s each on 4 vCPUs (AMD EPYC), summing to 1.9 min.", "r²SCAN single point with band energies, 5 runs (10 atoms, 6×6×6 k-mesh, spin-polarised): from 17 s (bands at 15 k-points) to 29 s (bands at 113 k-points) on 16 vCPUs (AMD EPYC), summing to 1.7 min.", "Together these used 2.7 vCPU-hours."]}}